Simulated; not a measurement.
{"formula": "V2RhPd6", "space_group": "C2/m", "property": "magnetic ground state among collinear orders", "method": {"name": "r²SCAN", "program": "dft", "known_error": "On metals of V to Ni other than oxides and halides in our tests, it told rightly whether a magnet has a net moment or is an antiferromagnet in 82 of 96, made strong magnets' net moments 14% too large on average, and gave moments to 13 of 22 that have no magnetic order. Its competing phases and elements may have used any of our builds. Put on one zero, their energies agreed within 0.13 meV per atom in nine of ten, but about one magnetic run in fifty ended in another state."}, "notes": ["The moments are spins alone, and a site's is that within a sphere whose radius is about 0.4 of its atom's shortest bond.", "Plain r²SCAN's moments in the antiferromagnetic metals that we tested were about right where the measured ones are large, but 1 to 2 μB too high where those are about 2 μB or less. Plain r²SCAN also gives moments, small or large, to many metals that have no magnetic order."], "caution": "Some of these results are doubtful; see the notes after them.", "values": {"magnetic_order": "antiferromagnetic", "kind_of_order_is_decided_in_this_method": true, "net_moment_μB_per_formula_unit": 0.0, "site_moments_μB": {"V": [1.44, -1.44]}, "list_of_orders": [{"order": "the ground state's order (spins opposed in none of the V–V pairs at 2.94 Å, all at 3.71 Å, all at 3.79 Å and 3/4 at 4.79 Å)", "energy_meV_per_magnetic_atom": -29}, {"order": "spins opposed in all of the V–V pairs at 2.94 Å, all at 3.71 Å, all at 3.79 Å and 1/4 at 4.79 Å", "energy_meV_per_magnetic_atom": -4.9}, {"order": "parallel spins", "energy_meV_per_magnetic_atom": 0}, {"order": "spins opposed in none of the V–V pairs at 2.94 Å, none at 3.71 Å, all at 3.79 Å and 3/4 at 4.79 Å", "energy_meV_per_magnetic_atom": 1.8}]}, "structure": {"cell": {"a": 11.739, "b": 3.789, "c": 6.15, "beta": 108.39}, "sites": [["V", "4i", 0.4444, 0, 0.68], ["Rh", "2a", 0, 0, 0], ["Pd", "4i", 0.1049, 0, 0.6619], ["Pd", "4i", 0.2176, 0, 0.3359], ["Pd", "4i", 0.3357, 0, 1]], "relaxed_in": "r²SCAN", "starting_structure": "a calculated one from the Alexandria database"}, "ground_state": {"method": "r²SCAN", "program": "dft", "energy_above_hull_meV_per_atom": 41}, "notes_on_the_results": {"notes": ["By their coarse meshes of k-points, the list's energies can be several meV off.", "Spins are parallel out to 2.90 Å, and opposed in all of the V–V pairs at 3.74 Å and in all at 3.79 Å. The spins form (1 1 −1) layers 1.5 to 1.7 Å apart, two up and two down.", "This is the lowest state found from 14 collinear starts. The list's distances and energies, per V, are from rougher runs with fewer k-points, on the structure relaxed from parallel spins. With the two compared states relaxed and with the full k-points, this state lies 30 meV per V below parallel spins. The list leaves out further states, from +5.1 up."]}}